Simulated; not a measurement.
{"formula": "MgGeP2", "space_group": "I-42d", "property": "core-level binding energy in X-ray photoemission", "of": {"line": "Mg 2p3/2"}, "method": {"name": "HSE06 without the valence electrons' spin–orbit coupling, with a core electron taken out of one atom in a supercell of 64 atoms, and the valence electrons relaxed (ΔSCF)", "program": "dft", "known_error": "In our tests without moments, this calculation in HSE06 missed 25 measured lines of B to Ti by 0.45 eV on average, mostly on the low side."}, "notes": ["The hole leaves the supercell charged. The DFT code adds 0.22 eV for its periodic images, with the electrons' permittivity of 8.2 to 8.8 that it gives in r²SCAN.", "Counted from the valence band's top, an energy tells as much of that top as of the atom's charge, and a spectrum that is counted from the Fermi level would lie higher.", "The energies are the calculation's own, with no measured line to set their scale. In the supercell, the DFT code's search for a lower state of the electrons was off. Satellites, vibrations and surfaces are left out.", "The remaining notes are on the crystal's structure and ground state.", "The gap in r²SCAN is typically 20 to 30% too narrow, by our tests."], "structure": {"cell": {"a": 5.766, "c": 10.611}, "sites": [["Mg", "4a", 0, 0, 0], ["Ge", "4b", 0, 0, 0.5], ["P", "8d", 0.2805, 0.25, 0.125]], "relaxed_in": "r²SCAN", "starting_structure": "a calculated one from the Materials Project"}, "values": {"binding_energy_from_the_valence_band_top_eV": 48.93, "counted_from": "the valence band's top"}, "ground_state": {"method": "r²SCAN", "program": "dft", "energy_above_hull_meV_per_atom": 4, "magnetic_order": "none"}, "notes_on_the_results": {"notes": ["The same calculation in plain r²SCAN gives 50.55 eV. Part of that difference is the core's own, and alike in all of the element's crystals."]}, "run_times": {"this_property": ["HSE06 single point (8 atoms, 72 k-points): 20 s on 16 vCPUs (AMD EPYC).", "r²SCAN DFPT permittivity and Born charges with their ground state (8 atoms, 5×5×5 k-mesh, 6×6×6 k-mesh for the field's response in a reduced basis): 42 s on 16 vCPUs (AMD EPYC).", "pydefect, image-charge correction: 2 s on 4 vCPUs (AMD EPYC).", "HSE06 ΔSCF core-level binding energy from a ground state and a spin-polarised core-hole run (64 atoms, 9 k-points): 20 min on 32 vCPUs (AMD EPYC).", "r²SCAN single point (8 atoms, 72 k-points): 3 s on 4 vCPUs (AMD EPYC).", "r²SCAN ΔSCF core-level binding energy from a ground state and a spin-polarised core-hole run (64 atoms, 9 k-points): 46 s on 16 vCPUs (AMD EPYC).", "Together these used 11 vCPU-hours."]}}